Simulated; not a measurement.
{"formula": "BaF2", "space_group": "Fm-3m", "property": "the elastic constants, and the bulk, shear and Young's moduli", "method": {"name": "small strains, starting from the crystal as relaxed in revPBE", "program": "our DFT code", "run_in": "revPBE", "as_run": ["Our DFT code strained the relaxed crystal, in revPBE."], "in_general": "The cell is strained slightly along each independent direction, its atoms are relaxed, and the elastic constants are read from the stresses, in the ground state's own method and magnetic order. The moduli are Hill's means for a dense polycrystal at 0 K. They say how a perfect crystal gives at first, and nothing of when it yields or breaks. Our DFT code, VASP or ABINIT gives the forces and stresses, and our own scripts fit the constants to them. Outside our DFT code they also relax the atoms, and they correct VASP's stress for its cutoff."}, "notes": ["Our DFT code strained the relaxed crystal, in revPBE."], "structure": {"cell": {"a": 6.331}, "sites": [["Ba", "4a", 0, 0, 0], ["F", "8c", 0.25, 0.25, 0.25]], "relaxed_in": "revPBE", "starting_structure": "a measured one from the Crystallography Open Database"}, "values": {"bulk_modulus_in_GPa": 47, "shear_modulus_in_GPa": 22, "Young's_modulus_in_GPa": 57}, "notes_on_the_results": {"notes": ["Elastic constants in GPa (atoms relaxed under strains of about 1%): C₁₁ = 80.3, C₁₂ = 30.4, C₄₄ = 20.4.", "A polycrystal, by Hill's mean: bulk modulus 47.0 GPa, shear modulus 22.1 GPa, Young's modulus 57.3 GPa, Poisson's ratio 0.30."]}, "run_times": {"this_calculation": ["Our DFT code, revPBE relaxation in a fixed cell for the elastic constants, 2 runs (3 atoms, 7×7×7 k-mesh, 3 steps): 4 s each on 4 vCPUs (Intel Xeon)."]}}